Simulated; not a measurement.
{"formula": "Mg3SeS2", "space_group": "Immm", "property": "point defect", "of": {"defect": "Li on Mg's site", "site": ["Mg", "2a", 0, 0, 0]}, "method": {"name": "DD-RSH-CAM supercell at one k-point, with the atoms held where r²SCAN left them after a search in PBEsol, and corrected for its size", "program": "VASP 6.6.1, with our DFT code for the band gap and the permittivities, and pydefect 0.10.1 for the correction", "known_error": "Four deep acceptors' levels were 0.4 to 1.2 eV deeper than measured."}, "notes": ["The remaining notes are on the crystal's structure and ground state.", "The gap in r²SCAN is typically 20 to 30% too narrow, by our tests."], "caution": "Some of these results are doubtful; see the notes after them.", "values": {"stable_charges": null, "transition_levels": null}, "structure": {"cell": {"a": 3.74, "b": 5.302, "c": 11.236}, "sites": [["Mg", "2a", 0, 0, 0], ["Mg", "4i", 0, 0, 0.3254], ["Se", "2d", 0.5, 0, 0.5], ["S", "4j", 0.5, 0, 0.1665]], "relaxed_in": "r²SCAN", "starting_structure": "a calculated one from the Alexandria database"}, "ground_state": {"method": "r²SCAN", "program": "our DFT code", "energy_above_hull_meV_per_atom": 15, "magnetic_order": "none"}, "notes_on_the_results": {"notes": ["Charges from +1 to −1 were calculated, in a supercell of 54 atoms whose images lie 11.2 Å apart. There, at one mean-value k-point, away from Γ, VASP relaxed ten defect structures with PBEsol, and then, with r²SCAN, the best at each charge that the defect held. A relaxation stops, often at its first step in the second functional, once it is predicted to gain under 4 meV more in the first or 8 meV in the second, and that gain is counted. One that runs out of steps may have up to 50 meV left. The size correction (after Kumagai and Oba) uses a static permittivity of 15.5 to 17.0 by axis. Of two sites it is on the one that is lowest at a charge of −1, by 0.02 eV in PBEsol. Its other charges were started only there, and on another site its levels may differ.", "VASP then ran DD-RSH-CAM on three of the defect's structures and on the perfect cell, with the atoms held. Those are the states that were stable in r²SCAN or might become so, and the hybrid hasn't tested any other charge. The valence-band top is the perfect cell's highest level, moved by r²SCAN's step from its k-point to the true top, and the gap of 3.8 eV is DD-RSH-CAM's by our DFT code. DD-RSH-CAM's share of exact exchange falls from 100% at short range to 19% at long range, which is the inverse of the crystal's electronic permittivity, and is half way between at 0.4 Å.", "Its levels in DD-RSH-CAM aren't settled, since at a charge of 0 a carrier has a wide orbital, which in so small a cell gains up to 0.3 eV too much by exchange with itself.", "Counting from the valence-band top, the study from r²SCAN's energies, in HSE06's gap of 3.2 eV, has (0/−1) at 0.43 eV. That puts (0/−1) 2.80 eV below HSE06's conduction-band bottom. That study's energy at a charge of 0 isn't plain r²SCAN's, whose self-interaction tends to spread a carrier. The trapped hole's energy is taken from its orbital, as calculated in the same structure without that carrier.", "These further numbers aren't settled. By DD-RSH-CAM's own states, at +1, 0 and −1, (+1/0) lies 0.34 eV above the valence-band top, and (0/−1) lies 0.40 eV above the valence-band top. The energy of so spread a hole depends on the cell. At its one k-point, the perfect crystal's highest filled level lies 0.16 eV below the valence-band top, and the hole gains up to 0.35 eV by exchange with itself."]}, "run_times": {"this_property": ["Our DFT code, r²SCAN DFPT permittivity and Born charges with their ground state (6 atoms, 135 k-points, further k-points of its own for the field's response): 29 s on 4 vCPUs (AMD EPYC).", "Our DFT code, RPA@r²SCAN dielectric matrix at one q-point with its ground state (6 atoms, 9 k-points, 1,000 empty bands, 150 eV screening cutoff): 12 s on 16 vCPUs (AMD EPYC).", "Our DFT code, DD-RSH-CAM single point (6 atoms, 72 k-points): 19 s on 16 vCPUs (AMD EPYC).", "Our DFT code, DD-RSH-CAM's screened stand-in single point with band energies (6 atoms, 72 k-points, bands at 1 k-point): 22 s on 16 vCPUs (AMD EPYC).", "Our DFT code, r²SCAN single point (6 atoms, 72 k-points): 7 s on 4 vCPUs (AMD EPYC).", "Our DFT code, HSE06 single point with band energies (6 atoms, 72 k-points, bands at 1 k-point): 22 s on 16 vCPUs (AMD EPYC).", "Our DFT code, r²SCAN single point with band energies (6 atoms, 243 k-points, bands at 4 k-points): 10 s on 4 vCPUs (AMD EPYC).", "Our DFT code, r²SCAN DFPT Γ-point phonons, permittivity and Born charges with their ground state (6 atoms, 135 k-points, further k-points of its own for the field's response): 13 s on 16 vCPUs (AMD EPYC).", "pydefect, finite-size charge corrections, 16 runs: 2 to 3 s each on 4 vCPUs, summing to 37 s.", "Its runs, timed or not, include those on the perfect crystal, and the semilocal search for the defect's structures."]}}